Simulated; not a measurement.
{"material": "amorphous Ga₀.₈Hf₀.₂O₁.₆ on 4H-SiC", "family": "amorphous insulators on GaN and silicon carbide", "design": {"channel": "4H-SiC", "host": "Ga", "guest": "Hf", "share": 0.2, "nitrogen": 0}, "what": "one periodic stack of amorphous Ga₀.₈Hf₀.₂O₁.₆ and 4H-SiC(0001), with two interfaces", "formula": "Ga32Hf8C120H24O76Si120", "method": "Quenched from the melt with the learned potential PET-MAD, and partly relaxed in r²SCAN with the channel's inner planes held. The barriers use this stack's line-up, HSE06 edges for the channel, and dielectric-dependent PBE0 edges for the vibrating glass. The channel is two mirrored halves, whose backs are capped with hydrogen and face each other across a gap.", "check_against_measurements": {"summary": "Barriers for holes were compared with 18 photoemission values from three groups, mostly of simple oxides on GaN. A change of insulator within one group's values was 0.63 eV off, against 1.03 eV for predicting no change, but among the metal oxides alone it was hardly better than predicting no change. Barriers for electrons failed the same check (1.6 eV off, no better than no change), and oxynitrides, the interface's own dipole and the other properties are unchecked.", "properties": {"barrier for holes": {"bar": "missed, with an error in a change of 0.63 eV, where 0.5 was allowed and predicting no change gives 1.03", "least_change_taken_as_resolved": "0.65 eV"}}, "failed": {"barrier for electrons": "an error in a change of 1.63 eV, against a bar of 0.50 and 1.60 for predicting no change"}}, "known_limit": "Against 12 measured cases on GaN and SiC, ten of this method's conduction edges were within about 0.8 eV, as often high as low. MgO's was about 3 eV too low, and that of an oxide of Al and Ti 1.5 eV too high. So a change in the barrier for electrons between insulators was no better than predicting none.", "caveats": ["By our own rule, a cell is partly crystallised if its cations' strongest Bragg peak is over half a perfect crystal's. Glassy ones have 0.15 to 0.4 of it, and some lie between.", "The hybrid's gaps of these glasses can miss those of real films by about 2 eV either way. Silica's is 9.9 eV against a measured 8.9 (Afanas'ev and Stesmans, 2000), and MgO's barriers on GaN are 2.3 eV for holes and 0.1 for electrons, against a measured 1.2 and 2.8 (Supardan and colleagues, 2019)."], "quench_ps": 13.8, "partly_crystallised": false, "strongest_bragg_peak_of_the_cations": 0.283, "barriers_ev": {"electrons": -0.557, "holes": 2.497}, "r2scan_gap_at_one_k_point_ev": 1.87, "largest_force_left_ev_angstrom": 0.071, "structure_from_learned_potential": {"lattice_angstrom": [[9.228, 5.328, 0.0], [-9.228, 5.328, 0.0], [0.0, 0.0, 44.755]], "sites_fractional": [["Si", 0.0003, 0.502, 0.6147], ["Si", 0.1665, 0.8361, 0.6124], ["Si", 0.0016, 0.0065, 0.6126], ["Si", 0.1655, 0.3383, 0.6126], ["Si", 0.3342, 0.6731, 0.6124], ["Si", 0.3294, 0.1665, 0.6096], ["Si", 0.4996, 0.5068, 0.6122], ["Si", 0.6689, 0.8395, 0.612], ["Si", 0.499, 0.0024, 0.6109], ["Si", 0.6583, 0.3324, 0.614], ["Si", 0.8368, 0.6743, 0.6138], ["Si", 0.8326, 0.1718, 0.6107], ["C", 0.1655, 0.6684, 0.5989], ["C", 0.3326, 0.0002, 0.5973], ["C", 0.1648, 0.1713, 0.5978], ["C", 0.3321, 0.505, 0.5985], ["C", 0.5015, 0.8366, 0.598], ["C", 0.4971, 0.3374, 0.5982], ["C", 0.6697, 0.6722, 0.5988], ["C", 0.8345, 0.0039, 0.5981], ["C", 0.6642, 0.17, 0.5977], ["C", 0.8316, 0.502, 0.6011], ["C", 0.0017, 0.8388, 0.5986], ["C", 0.0002, 0.3384, 0.5985], ["Si", 0.1661, 0.6664, 0.5565], ["Si", 0.333, 0.9994, 0.5556], ["Si", 0.1658, 0.1674, 0.5558], ["Si", 0.3328, 0.5007, 0.5563], ["Si", 0.5003, 0.8336, 0.5559], ["Si", 0.4999, 0.3344, 0.5561], ["Si", 0.6676, 0.6677, 0.5564], ["Si", 0.8335, 0.0002, 0.556], ["Si", 0.666, 0.1674, 0.5559], ["Si", 0.8331, 0.5003, 0.5573], ["Si", 0.0002, 0.8342, 0.5564], ["Si", 0.0003, 0.3348, 0.5563], ["C", 0.1667, 0.5, 0.5421], ["C", 0.3333, 0.8333, 0.5421], ["C", 0.1667, 1.0, 0.5421], ["C", 0.3333, 0.3333, 0.5421], ["C", 0.5, 0.6667, 0.5421], ["C", 0.5, 0.1667, 0.5421], ["C", 0.6667, 0.5, 0.5421], ["C", 0.8333, 0.8333, 0.5421], ["C", 0.6667, 1.0, 0.5421], ["C", 0.8333, 0.3333, 0.5421], ["C", 0.0, 0.6667, 0.5421], ["C", 0.0, 0.1667, 0.5421], ["Si", 0.1667, 0.5, 0.4998], ["Si", 0.3333, 0.8333, 0.4998], ["Si", 0.1667, 1.0, 0.4998], ["Si", 0.3333, 0.3333, 0.4998], ["Si", 0.5, 0.6667, 0.4998], ["Si", 0.5, 0.1667, 0.4998], ["Si", 0.6667, 0.5, 0.4998], ["Si", 0.8333, 0.8333, 0.4998], ["Si", 0.6667, 1.0, 0.4998], ["Si", 0.8333, 0.3333, 0.4998], ["Si", 0.0, 0.6667, 0.4998], ["Si", 0.0, 0.1667, 0.4998], ["C", 0.1667, 0.6667, 0.4857], ["C", 0.3333, 0.0, 0.4857], ["C", 0.1667, 0.1667, 0.4857], ["C", 0.3333, 0.5, 0.4857], ["C", 0.5, 0.8333, 0.4857], ["C", 0.5, 0.3333, 0.4857], ["C", 0.6667, 0.6667, 0.4857], ["C", 0.8333, 0.0, 0.4857], ["C", 0.6667, 0.1667, 0.4857], ["C", 0.8333, 0.5, 0.4857], ["C", 0.0, 0.8333, 0.4857], ["C", 0.0, 0.3333, 0.4857], ["Si", 0.1667, 0.6667, 0.4435], ["Si", 0.3333, 0.0, 0.4435], ["Si", 0.1667, 0.1667, 0.4435], ["Si", 0.3333, 0.5, 0.4435], ["Si", 0.5, 0.8333, 0.4435], ["Si", 0.5, 0.3333, 0.4435], ["Si", 0.6667, 0.6667, 0.4435], ["Si", 0.8333, 0.0, 0.4435], ["Si", 0.6667, 0.1667, 0.4435], ["Si", 0.8333, 0.5, 0.4435], ["Si", 0.0, 0.8333, 0.4435], ["Si", 0.0, 0.3333, 0.4435], ["C", 1.0, 0.5, 0.4296], ["C", 0.1667, 0.8333, 0.4296], ["C", 0.0, 0.0, 0.4296], ["C", 0.1667, 0.3333, 0.4296], ["C", 0.3333, 0.6667, 0.4296], ["C", 0.3333, 0.1667, 0.4296], ["C", 0.5, 0.5, 0.4296], ["C", 0.6667, 0.8333, 0.4296], ["C", 0.5, 1.0, 0.4296], ["C", 0.6667, 0.3333, 0.4296], ["C", 0.8333, 0.6667, 0.4296], ["C", 0.8333, 0.1667, 0.4296], ["Si", 1.0, 0.5, 0.3873], ["Si", 0.1667, 0.8333, 0.3873], ["Si", 0.0, 0.0, 0.3873], ["Si", 0.1667, 0.3333, 0.3873], ["Si", 0.3333, 0.6667, 0.3873], ["Si", 0.3333, 0.1667, 0.3873], ["Si", 0.5, 0.5, 0.3873], ["Si", 0.6667, 0.8333, 0.3873], ["Si", 0.5, 1.0, 0.3873], ["Si", 0.6667, 0.3333, 0.3873], ["Si", 0.8333, 0.6667, 0.3873], ["Si", 0.8333, 0.1667, 0.3873], ["C", 0.1667, 0.6667, 0.3732], ["C", 0.3333, 0.0, 0.3732], ["C", 0.1667, 0.1667, 0.3732], ["C", 0.3333, 0.5, 0.3732], ["C", 0.5, 0.8333, 0.3732], ["C", 0.5, 0.3333, 0.3732], ["C", 0.6667, 0.6667, 0.3732], ["C", 0.8333, 0.0, 0.3732], ["C", 0.6667, 0.1667, 0.3732], ["C", 0.8333, 0.5, 0.3732], ["C", 0.0, 0.8333, 0.3732], ["C", 0.0, 0.3333, 0.3732], ["H", 0.1667, 0.6667, 0.3493], ["H", 0.3333, 0.0, 0.3493], ["H", 0.1667, 0.1667, 0.3493], ["H", 0.3333, 0.5, 0.3493], ["H", 0.5, 0.8333, 0.3493], ["H", 0.5, 0.3333, 0.3493], ["H", 0.6667, 0.6667, 0.3493], ["H", 0.8333, 0.0, 0.3493], ["H", 0.6667, 0.1667, 0.3493], ["H", 0.8333, 0.5, 0.3493], ["H", 0.0, 0.8333, 0.3493], ["H", 0.0, 0.3333, 0.3493], ["Si", 0.9989, 0.4983, 0.0003], ["Si", 0.1673, 0.8291, 0.0007], ["Si", 0.001, 0.9942, 0.999], ["Si", 0.165, 0.332, 0.9982], ["Si", 0.333, 0.663, 0.9995], ["Si", 0.3324, 0.168, 0.9985], ["Si", 0.5003, 0.4976, 0.0014], ["Si", 0.6655, 0.8282, 0.0002], ["Si", 0.4993, 0.9977, 0.9987], ["Si", 0.6657, 0.3312, 0.9991], ["Si", 0.8315, 0.6613, 0.0018], ["Si", 0.8366, 0.1658, 0.9992], ["C", 0.1671, 0.6641, 0.0145], ["C", 0.3327, 0.9996, 0.0132], ["C", 0.1643, 0.1644, 0.0129], ["C", 0.3322, 0.4968, 0.0135], ["C", 0.5003, 0.8313, 0.0137], ["C", 0.4994, 0.3307, 0.0145], ["C", 0.6665, 0.6646, 0.015], ["C", 0.8337, 0.9971, 0.013], ["C", 0.6678, 0.1641, 0.0126], ["C", 0.832, 0.4964, 0.0146], ["C", 0.0003, 0.8293, 0.0142], ["C", 0.9997, 0.3316, 0.014], ["Si", 0.1669, 0.6663, 0.0563], ["Si", 0.3334, 0.0003, 0.0557], ["Si", 0.1663, 0.1665, 0.0555], ["Si", 0.3326, 0.4992, 0.0559], ["Si", 0.5, 0.8331, 0.0559], ["Si", 0.4997, 0.3325, 0.0562], ["Si", 0.6664, 0.6664, 0.0567], ["Si", 0.8335, 0.9999, 0.0558], ["Si", 0.6669, 0.1662, 0.0555], ["Si", 0.8329, 0.499, 0.0564], ["Si", 0.0005, 0.833, 0.0563], ["Si", 0.9999, 0.3329, 0.056], ["C", 0.1667, 0.5, 0.0702], ["C", 0.3333, 0.8333, 0.0702], ["C", 0.1667, 1.0, 0.0702], ["C", 0.3333, 0.3333, 0.0702], ["C", 0.5, 0.6667, 0.0702], ["C", 0.5, 0.1667, 0.0702], ["C", 0.6667, 0.5, 0.0702], ["C", 0.8333, 0.8333, 0.0702], ["C", 0.6667, 1.0, 0.0702], ["C", 0.8333, 0.3333, 0.0702], ["C", 0.0, 0.6667, 0.0702], ["C", 0.0, 0.1667, 0.0702], ["Si", 0.1667, 0.5, 0.1125], ["Si", 0.3333, 0.8333, 0.1125], ["Si", 0.1667, 1.0, 0.1125], ["Si", 0.3333, 0.3333, 0.1125], ["Si", 0.5, 0.6667, 0.1125], ["Si", 0.5, 0.1667, 0.1125], ["Si", 0.6667, 0.5, 0.1125], ["Si", 0.8333, 0.8333, 0.1125], ["Si", 0.6667, 1.0, 0.1125], ["Si", 0.8333, 0.3333, 0.1125], ["Si", 0.0, 0.6667, 0.1125], ["Si", 0.0, 0.1667, 0.1125], ["C", 0.1667, 0.6667, 0.1266], ["C", 0.3333, 0.0, 0.1266], ["C", 0.1667, 0.1667, 0.1266], ["C", 0.3333, 0.5, 0.1266], ["C", 0.5, 0.8333, 0.1266], ["C", 0.5, 0.3333, 0.1266], ["C", 0.6667, 0.6667, 0.1266], ["C", 0.8333, 0.0, 0.1266], ["C", 0.6667, 0.1667, 0.1266], ["C", 0.8333, 0.5, 0.1266], ["C", 0.0, 0.8333, 0.1266], ["C", 0.0, 0.3333, 0.1266], ["Si", 0.1667, 0.6667, 0.1688], ["Si", 0.3333, 0.0, 0.1688], ["Si", 0.1667, 0.1667, 0.1688], ["Si", 0.3333, 0.5, 0.1688], ["Si", 0.5, 0.8333, 0.1688], ["Si", 0.5, 0.3333, 0.1688], ["Si", 0.6667, 0.6667, 0.1688], ["Si", 0.8333, 0.0, 0.1688], ["Si", 0.6667, 0.1667, 0.1688], ["Si", 0.8333, 0.5, 0.1688], ["Si", 0.0, 0.8333, 0.1688], ["Si", 0.0, 0.3333, 0.1688], ["C", 1.0, 0.5, 0.1827], ["C", 0.1667, 0.8333, 0.1827], ["C", 0.0, 0.0, 0.1827], ["C", 0.1667, 0.3333, 0.1827], ["C", 0.3333, 0.6667, 0.1827], ["C", 0.3333, 0.1667, 0.1827], ["C", 0.5, 0.5, 0.1827], ["C", 0.6667, 0.8333, 0.1827], ["C", 0.5, 1.0, 0.1827], ["C", 0.6667, 0.3333, 0.1827], ["C", 0.8333, 0.6667, 0.1827], ["C", 0.8333, 0.1667, 0.1827], ["Si", 1.0, 0.5, 0.225], ["Si", 0.1667, 0.8333, 0.225], ["Si", 0.0, 0.0, 0.225], ["Si", 0.1667, 0.3333, 0.225], ["Si", 0.3333, 0.6667, 0.225], ["Si", 0.3333, 0.1667, 0.225], ["Si", 0.5, 0.5, 0.225], ["Si", 0.6667, 0.8333, 0.225], ["Si", 0.5, 1.0, 0.225], ["Si", 0.6667, 0.3333, 0.225], ["Si", 0.8333, 0.6667, 0.225], ["Si", 0.8333, 0.1667, 0.225], ["C", 0.1667, 0.6667, 0.2391], ["C", 0.3333, 0.0, 0.2391], ["C", 0.1667, 0.1667, 0.2391], ["C", 0.3333, 0.5, 0.2391], ["C", 0.5, 0.8333, 0.2391], ["C", 0.5, 0.3333, 0.2391], ["C", 0.6667, 0.6667, 0.2391], ["C", 0.8333, 0.0, 0.2391], ["C", 0.6667, 0.1667, 0.2391], ["C", 0.8333, 0.5, 0.2391], ["C", 0.0, 0.8333, 0.2391], ["C", 0.0, 0.3333, 0.2391], ["H", 0.1667, 0.6667, 0.263], ["H", 0.3333, 0.0, 0.263], ["H", 0.1667, 0.1667, 0.263], ["H", 0.3333, 0.5, 0.263], ["H", 0.5, 0.8333, 0.263], ["H", 0.5, 0.3333, 0.263], ["H", 0.6667, 0.6667, 0.263], ["H", 0.8333, 0.0, 0.263], ["H", 0.6667, 0.1667, 0.263], ["H", 0.8333, 0.5, 0.263], ["H", 0.0, 0.8333, 0.263], ["H", 0.0, 0.3333, 0.263], ["O", 0.822, 0.1696, 0.6466], ["O", 0.6631, 0.1967, 0.6991], ["O", 0.0828, 0.893, 0.807], ["Ga", 0.7871, 0.9452, 0.8448], ["O", 0.7898, 0.125, 0.8563], ["O", 0.8277, 0.6581, 0.9649], ["O", 0.4271, 0.7549, 0.7616], ["O", 0.4343, 0.2239, 0.9081], ["Ga", 0.6701, 0.6478, 0.9414], ["O", 0.6116, 0.7979, 0.8608], ["Ga", 0.2551, 0.3813, 0.8417], ["O", 0.9916, 0.3715, 0.9029], ["Ga", 0.3381, 0.8247, 0.9457], ["O", 0.8569, 0.167, 0.9616], ["Ga", 0.3164, 0.8476, 0.6764], ["O", 0.9936, 0.4954, 0.9641], ["Ga", 0.7152, 0.4494, 0.8284], ["O", 0.6869, 0.9811, 0.9091], ["O", 0.0672, 0.3331, 0.8481], ["Ga", 0.1872, 0.1924, 0.6691], ["O", 0.673, 0.8512, 0.6497], ["O", 0.7247, 0.8373, 0.81], ["O", 0.9805, 0.0207, 0.7573], ["O", 0.6789, 0.7164, 0.6978], ["O", 0.1666, 0.8308, 0.6491], ["O", 0.3317, 0.668, 0.9633], ["Ga", 0.9449, 0.4762, 0.7784], ["O", 0.2619, 0.2505, 0.8139], ["O", 0.6948, 0.1684, 0.81], ["O", 0.2639, 0.4135, 0.7586], ["O", 0.6144, 0.5344, 0.8467], ["O", 0.0222, 0.1252, 0.9094], ["Ga", 0.8985, 0.2809, 0.8246], ["Ga", 0.6074, 0.1363, 0.8479], ["Ga", 0.1399, 0.0545, 0.8282], ["O", 0.4593, 0.9621, 0.8595], ["O", 0.5013, 0.8605, 0.699], ["O", 0.7291, 0.9985, 0.7525], ["Ga", 0.3291, 0.041, 0.7363], ["O", 0.963, 0.6228, 0.907], ["Hf", 0.6763, 0.0462, 0.6756], ["O", 0.8339, 0.5503, 0.7045], ["O", 0.4947, 0.9958, 0.6482], ["O", 0.1649, 0.9241, 0.9091], ["Ga", 0.1299, 0.4936, 0.6831], ["Ga", 0.636, 0.2167, 0.7753], ["O", 0.1574, 0.6804, 0.6948], ["Ga", 0.0123, 0.8731, 0.7405], ["Hf", 0.2266, 0.1332, 0.9001], ["Ga", 0.5213, 0.3924, 0.8795], ["O", 0.1623, 0.3355, 0.6495], ["O", 0.3279, 0.2022, 0.7491], ["Ga", 0.8499, 0.8644, 0.6754], ["Ga", 0.0637, 0.7198, 0.8153], ["O", 0.7873, 0.3625, 0.7529], ["O", 0.5019, 0.532, 0.648], ["Ga", 0.5093, 0.3316, 0.9435], ["Hf", 0.9927, 0.775, 0.9333], ["Ga", 0.4714, 0.2025, 0.674], ["Hf", 0.3056, 0.5855, 0.7832], ["O", 0.3372, 0.188, 0.9624], ["Hf", 0.8348, 0.9869, 0.9354], ["Hf", 0.9477, 0.1567, 0.7301], ["Ga", 0.7077, 0.6014, 0.725], ["Ga", 0.2573, 0.8798, 0.8754], ["O", 0.3636, 0.0259, 0.6958], ["O", 0.8731, 0.4212, 0.8468], ["O", 0.3098, 0.1436, 0.6456], ["O", 0.247, 0.048, 0.8607], ["O", 0.8336, 0.0228, 0.6972], ["O", 0.3794, 0.2976, 0.6886], ["O", 0.8726, 0.5728, 0.8026], ["O", 0.3411, 0.574, 0.8305], ["O", 0.6019, 0.4947, 0.9143], ["Ga", 0.7907, 0.8821, 0.7718], ["O", 0.9937, 0.9725, 0.9625], ["O", 0.8557, 0.7015, 0.6505], ["O", 0.6745, 0.818, 0.963], ["O", 0.1556, 0.3378, 0.9619], ["O", 0.3069, 0.5144, 0.699], ["O", 0.124, 0.203, 0.708], ["O", 0.1258, 0.7071, 0.8547], ["O", 0.3469, 0.6919, 0.6495], ["O", 0.9797, 0.3568, 0.7095], ["O", 0.514, 0.5028, 0.9648], ["O", 0.0069, 0.019, 0.6498], ["Hf", 0.4217, 0.3612, 0.7793], ["O", 0.9825, 0.0453, 0.8497], ["Ga", 0.3249, 0.3613, 0.7216], ["Ga", 0.0112, 0.3576, 0.9442], ["O", 0.63, 0.3146, 0.6498], ["O", 0.8244, 0.8023, 0.918], ["O", 0.4981, 0.5695, 0.7916], ["O", 0.0075, 0.5057, 0.6517], ["O", 0.5005, 0.0609, 0.7539], ["Ga", 0.8124, 0.3722, 0.711], ["Ga", 0.9946, 0.5259, 0.8782], ["Ga", 0.9974, 0.6934, 0.6783], ["O", 0.8202, 0.7401, 0.7537], ["O", 0.585, 0.3386, 0.7952], ["O", 0.5303, 0.4643, 0.7379], ["O", 0.3458, 0.8054, 0.9047], ["O", 0.987, 0.8477, 0.6989], ["O", 0.3173, 0.3363, 0.876], ["Ga", 0.557, 0.6577, 0.8292], ["O", 0.1754, 0.874, 0.7474], ["O", 0.132, 0.6257, 0.7882], ["Hf", 0.4883, 0.6591, 0.6779], ["O", 0.1659, 0.8176, 0.9633], ["Ga", 0.5373, 0.9147, 0.7408], ["Ga", 0.5282, 0.8742, 0.8867], ["Ga", 0.9701, 0.2109, 0.8799], ["O", 0.6591, 0.3317, 0.9631], ["O", 0.487, 0.9865, 0.9624], ["O", 0.9766, 0.3243, 0.7869], ["O", 0.5953, 0.2952, 0.8561]]}, "structure_after_r2scan": {"lattice_angstrom": [[9.228, 5.328, 0.0], [-9.228, 5.328, 0.0], [0.0, 0.0, 44.755]], "sites_fractional": [["Si", 0.0007, 0.5015, 0.6148], ["Si", 0.1675, 0.835, 0.6126], ["Si", 0.0008, 0.0039, 0.6122], ["Si", 0.1652, 0.3369, 0.6123], ["Si", 0.3342, 0.6701, 0.6124], ["Si", 0.3273, 0.1644, 0.6094], ["Si", 0.4994, 0.5042, 0.6121], ["Si", 0.6675, 0.8367, 0.6117], ["Si", 0.4986, 0.9994, 0.611], ["Si", 0.6579, 0.3279, 0.6148], ["Si", 0.8363, 0.6717, 0.6135], ["Si", 0.8324, 0.1696, 0.6109], ["C", 0.1658, 0.6673, 0.599], ["C", 0.333, 0.9996, 0.5975], ["C", 0.1638, 0.1697, 0.5975], ["C", 0.3322, 0.5027, 0.5984], ["C", 0.5004, 0.8341, 0.5978], ["C", 0.4974, 0.3347, 0.5988], ["C", 0.6691, 0.6699, 0.5987], ["C", 0.8336, 0.0019, 0.5981], ["C", 0.6641, 0.1677, 0.598], ["C", 0.8304, 0.4989, 0.6015], ["C", 0.0017, 0.8366, 0.5986], ["C", 0.9995, 0.337, 0.5986], ["Si", 0.1663, 0.6662, 0.5565], ["Si", 0.3332, 0.9992, 0.5556], ["Si", 0.1656, 0.1672, 0.5556], ["Si", 0.3328, 0.5004, 0.5562], ["Si", 0.5001, 0.8332, 0.5558], ["Si", 0.5001, 0.3339, 0.5563], ["Si", 0.6675, 0.6674, 0.5563], ["Si", 0.8334, 0.9999, 0.556], ["Si", 0.6659, 0.1671, 0.556], ["Si", 0.8326, 0.4993, 0.5574], ["Si", 0.0004, 0.8339, 0.5563], ["Si", 0.0002, 0.3346, 0.5563], ["C", 0.1667, 0.5, 0.5421], ["C", 0.3333, 0.8333, 0.5421], ["C", 0.1667, 1.0, 0.5421], ["C", 0.3333, 0.3333, 0.5421], ["C", 0.5, 0.6667, 0.5421], ["C", 0.5, 0.1667, 0.5421], ["C", 0.6667, 0.5, 0.5421], ["C", 0.8333, 0.8333, 0.5421], ["C", 0.6667, 1.0, 0.5421], ["C", 0.8333, 0.3333, 0.5421], ["C", 0.0, 0.6667, 0.5421], ["C", 0.0, 0.1667, 0.5421], ["Si", 0.1667, 0.5, 0.4998], ["Si", 0.3333, 0.8333, 0.4998], ["Si", 0.1667, 1.0, 0.4998], ["Si", 0.3333, 0.3333, 0.4998], ["Si", 0.5, 0.6667, 0.4998], ["Si", 0.5, 0.1667, 0.4998], ["Si", 0.6667, 0.5, 0.4998], ["Si", 0.8333, 0.8333, 0.4998], ["Si", 0.6667, 1.0, 0.4998], ["Si", 0.8333, 0.3333, 0.4998], ["Si", 0.0, 0.6667, 0.4998], ["Si", 0.0, 0.1667, 0.4998], ["C", 0.1667, 0.6667, 0.4857], ["C", 0.3333, 0.0, 0.4857], ["C", 0.1667, 0.1667, 0.4857], ["C", 0.3333, 0.5, 0.4857], ["C", 0.5, 0.8333, 0.4857], ["C", 0.5, 0.3333, 0.4857], ["C", 0.6667, 0.6667, 0.4857], ["C", 0.8333, 0.0, 0.4857], ["C", 0.6667, 0.1667, 0.4857], ["C", 0.8333, 0.5, 0.4857], ["C", 0.0, 0.8333, 0.4857], ["C", 0.0, 0.3333, 0.4857], ["Si", 0.1667, 0.6667, 0.4435], ["Si", 0.3333, 0.0, 0.4435], ["Si", 0.1667, 0.1667, 0.4435], ["Si", 0.3333, 0.5, 0.4435], ["Si", 0.5, 0.8333, 0.4435], ["Si", 0.5, 0.3333, 0.4435], ["Si", 0.6667, 0.6667, 0.4435], ["Si", 0.8333, 0.0, 0.4435], ["Si", 0.6667, 0.1667, 0.4435], ["Si", 0.8333, 0.5, 0.4435], ["Si", 0.0, 0.8333, 0.4435], ["Si", 0.0, 0.3333, 0.4435], ["C", 1.0, 0.5, 0.4296], ["C", 0.1667, 0.8333, 0.4296], ["C", 0.0, 0.0, 0.4296], ["C", 0.1667, 0.3333, 0.4296], ["C", 0.3333, 0.6667, 0.4296], ["C", 0.3333, 0.1667, 0.4296], ["C", 0.5, 0.5, 0.4296], ["C", 0.6667, 0.8333, 0.4296], ["C", 0.5, 1.0, 0.4296], ["C", 0.6667, 0.3333, 0.4296], ["C", 0.8333, 0.6667, 0.4296], ["C", 0.8333, 0.1667, 0.4296], ["Si", 1.0, 0.5, 0.3873], ["Si", 0.1667, 0.8333, 0.3873], ["Si", 0.0, 0.0, 0.3873], ["Si", 0.1667, 0.3333, 0.3873], ["Si", 0.3333, 0.6667, 0.3873], ["Si", 0.3333, 0.1667, 0.3873], ["Si", 0.5, 0.5, 0.3873], ["Si", 0.6667, 0.8333, 0.3873], ["Si", 0.5, 1.0, 0.3873], ["Si", 0.6667, 0.3333, 0.3873], ["Si", 0.8333, 0.6667, 0.3873], ["Si", 0.8333, 0.1667, 0.3873], ["C", 0.1667, 0.6667, 0.3732], ["C", 0.3333, 0.0, 0.3732], ["C", 0.1667, 0.1667, 0.3732], ["C", 0.3333, 0.5, 0.3732], ["C", 0.5, 0.8333, 0.3732], ["C", 0.5, 0.3333, 0.3732], ["C", 0.6667, 0.6667, 0.3732], ["C", 0.8333, 0.0, 0.3732], ["C", 0.6667, 0.1667, 0.3732], ["C", 0.8333, 0.5, 0.3732], ["C", 0.0, 0.8333, 0.3732], ["C", 0.0, 0.3333, 0.3732], ["H", 0.1667, 0.6667, 0.3493], ["H", 0.3333, 0.0, 0.3493], ["H", 0.1667, 0.1667, 0.3493], ["H", 0.3333, 0.5, 0.3493], ["H", 0.5, 0.8333, 0.3493], ["H", 0.5, 0.3333, 0.3493], ["H", 0.6667, 0.6667, 0.3493], ["H", 0.8333, 0.0, 0.3493], ["H", 0.6667, 0.1667, 0.3493], ["H", 0.8333, 0.5, 0.3493], ["H", 0.0, 0.8333, 0.3493], ["H", 0.0, 0.3333, 0.3493], ["Si", 0.9996, 0.4991, 0.0007], ["Si", 0.1679, 0.8293, 0.0013], ["Si", 0.0023, 0.995, 0.9994], ["Si", 0.1659, 0.3327, 0.9985], ["Si", 0.3335, 0.6636, 0.9997], ["Si", 0.3323, 0.1685, 0.9979], ["Si", 0.5012, 0.4986, 0.0014], ["Si", 0.6661, 0.829, 0.0004], ["Si", 0.4999, 0.9983, 0.9989], ["Si", 0.6674, 0.3315, 0.9997], ["Si", 0.8324, 0.6619, 0.002], ["Si", 0.8371, 0.1664, 0.9996], ["C", 0.1677, 0.6643, 0.0147], ["C", 0.3334, 0.0009, 0.013], ["C", 0.1657, 0.1652, 0.0127], ["C", 0.3332, 0.4975, 0.0135], ["C", 0.5009, 0.8319, 0.0137], ["C", 0.4994, 0.3307, 0.014], ["C", 0.6671, 0.6652, 0.015], ["C", 0.8345, 0.9976, 0.013], ["C", 0.6684, 0.1642, 0.0128], ["C", 0.8328, 0.4972, 0.0148], ["C", 0.0011, 0.8299, 0.0143], ["C", 0.0005, 0.3322, 0.0142], ["Si", 0.1669, 0.6661, 0.0564], ["Si", 0.3334, 0.0007, 0.0556], ["Si", 0.1666, 0.1665, 0.0555], ["Si", 0.3328, 0.4993, 0.0559], ["Si", 0.5002, 0.8331, 0.0559], ["Si", 0.4994, 0.3323, 0.056], ["Si", 0.6664, 0.6664, 0.0567], ["Si", 0.8335, 0.9998, 0.0558], ["Si", 0.667, 0.166, 0.0556], ["Si", 0.8331, 0.4992, 0.0565], ["Si", 0.0005, 0.8329, 0.0564], ["Si", 0.0, 0.333, 0.0561], ["C", 0.1667, 0.5, 0.0702], ["C", 0.3333, 0.8333, 0.0702], ["C", 0.1667, 1.0, 0.0702], ["C", 0.3333, 0.3333, 0.0702], ["C", 0.5, 0.6667, 0.0702], ["C", 0.5, 0.1667, 0.0702], ["C", 0.6667, 0.5, 0.0702], ["C", 0.8333, 0.8333, 0.0702], ["C", 0.6667, 1.0, 0.0702], ["C", 0.8333, 0.3333, 0.0702], ["C", 0.0, 0.6667, 0.0702], ["C", 0.0, 0.1667, 0.0702], ["Si", 0.1667, 0.5, 0.1125], ["Si", 0.3333, 0.8333, 0.1125], ["Si", 0.1667, 1.0, 0.1125], ["Si", 0.3333, 0.3333, 0.1125], ["Si", 0.5, 0.6667, 0.1125], ["Si", 0.5, 0.1667, 0.1125], ["Si", 0.6667, 0.5, 0.1125], ["Si", 0.8333, 0.8333, 0.1125], ["Si", 0.6667, 1.0, 0.1125], ["Si", 0.8333, 0.3333, 0.1125], ["Si", 0.0, 0.6667, 0.1125], ["Si", 0.0, 0.1667, 0.1125], ["C", 0.1667, 0.6667, 0.1266], ["C", 0.3333, 0.0, 0.1266], ["C", 0.1667, 0.1667, 0.1266], ["C", 0.3333, 0.5, 0.1266], ["C", 0.5, 0.8333, 0.1266], ["C", 0.5, 0.3333, 0.1266], ["C", 0.6667, 0.6667, 0.1266], ["C", 0.8333, 0.0, 0.1266], ["C", 0.6667, 0.1667, 0.1266], ["C", 0.8333, 0.5, 0.1266], ["C", 0.0, 0.8333, 0.1266], ["C", 0.0, 0.3333, 0.1266], ["Si", 0.1667, 0.6667, 0.1688], ["Si", 0.3333, 0.0, 0.1688], ["Si", 0.1667, 0.1667, 0.1688], ["Si", 0.3333, 0.5, 0.1688], ["Si", 0.5, 0.8333, 0.1688], ["Si", 0.5, 0.3333, 0.1688], ["Si", 0.6667, 0.6667, 0.1688], ["Si", 0.8333, 0.0, 0.1688], ["Si", 0.6667, 0.1667, 0.1688], ["Si", 0.8333, 0.5, 0.1688], ["Si", 0.0, 0.8333, 0.1688], ["Si", 0.0, 0.3333, 0.1688], ["C", 1.0, 0.5, 0.1827], ["C", 0.1667, 0.8333, 0.1827], ["C", 0.0, 0.0, 0.1827], ["C", 0.1667, 0.3333, 0.1827], ["C", 0.3333, 0.6667, 0.1827], ["C", 0.3333, 0.1667, 0.1827], ["C", 0.5, 0.5, 0.1827], ["C", 0.6667, 0.8333, 0.1827], ["C", 0.5, 1.0, 0.1827], ["C", 0.6667, 0.3333, 0.1827], ["C", 0.8333, 0.6667, 0.1827], ["C", 0.8333, 0.1667, 0.1827], ["Si", 1.0, 0.5, 0.225], ["Si", 0.1667, 0.8333, 0.225], ["Si", 0.0, 0.0, 0.225], ["Si", 0.1667, 0.3333, 0.225], ["Si", 0.3333, 0.6667, 0.225], ["Si", 0.3333, 0.1667, 0.225], ["Si", 0.5, 0.5, 0.225], ["Si", 0.6667, 0.8333, 0.225], ["Si", 0.5, 1.0, 0.225], ["Si", 0.6667, 0.3333, 0.225], ["Si", 0.8333, 0.6667, 0.225], ["Si", 0.8333, 0.1667, 0.225], ["C", 0.1667, 0.6667, 0.2391], ["C", 0.3333, 0.0, 0.2391], ["C", 0.1667, 0.1667, 0.2391], ["C", 0.3333, 0.5, 0.2391], ["C", 0.5, 0.8333, 0.2391], ["C", 0.5, 0.3333, 0.2391], ["C", 0.6667, 0.6667, 0.2391], ["C", 0.8333, 0.0, 0.2391], ["C", 0.6667, 0.1667, 0.2391], ["C", 0.8333, 0.5, 0.2391], ["C", 0.0, 0.8333, 0.2391], ["C", 0.0, 0.3333, 0.2391], ["H", 0.1667, 0.6667, 0.263], ["H", 0.3333, 0.0, 0.263], ["H", 0.1667, 0.1667, 0.263], ["H", 0.3333, 0.5, 0.263], ["H", 0.5, 0.8333, 0.263], ["H", 0.5, 0.3333, 0.263], ["H", 0.6667, 0.6667, 0.263], ["H", 0.8333, 0.0, 0.263], ["H", 0.6667, 0.1667, 0.263], ["H", 0.8333, 0.5, 0.263], ["H", 0.0, 0.8333, 0.263], ["H", 0.0, 0.3333, 0.263], ["O", 0.8212, 0.1669, 0.6469], ["O", 0.7338, 0.1767, 0.7085], ["O", 0.1074, 0.9116, 0.8085], ["Ga", 0.7967, 0.9537, 0.8447], ["O", 0.8017, 0.1342, 0.857], ["O", 0.8299, 0.6606, 0.9651], ["O", 0.428, 0.7623, 0.7632], ["O", 0.4528, 0.2303, 0.9088], ["Ga", 0.6732, 0.6537, 0.9416], ["O", 0.6188, 0.8091, 0.8601], ["Ga", 0.2694, 0.3898, 0.8439], ["O", 0.9983, 0.3743, 0.9038], ["Ga", 0.3396, 0.8258, 0.9463], ["O", 0.8584, 0.1684, 0.9619], ["Ga", 0.3253, 0.8523, 0.6767], ["O", 0.995, 0.4971, 0.9644], ["Ga", 0.7262, 0.4598, 0.8297], ["O", 0.6951, 0.9868, 0.909], ["O", 0.0816, 0.3444, 0.8501], ["Ga", 0.1762, 0.1884, 0.669], ["O", 0.6694, 0.8447, 0.6494], ["O", 0.7392, 0.8425, 0.8102], ["O", 0.9793, 0.022, 0.7546], ["O", 0.6812, 0.7048, 0.6971], ["O", 0.1722, 0.8324, 0.6494], ["O", 0.3329, 0.6684, 0.9634], ["Ga", 0.9575, 0.4922, 0.781], ["O", 0.2789, 0.2627, 0.8158], ["O", 0.7083, 0.1776, 0.8106], ["O", 0.276, 0.4229, 0.7592], ["O", 0.6232, 0.5423, 0.8476], ["O", 0.0302, 0.1287, 0.9103], ["Ga", 0.913, 0.2924, 0.8265], ["Ga", 0.6211, 0.1455, 0.8487], ["Ga", 0.1566, 0.0686, 0.8309], ["O", 0.4691, 0.974, 0.8603], ["O", 0.5008, 0.8555, 0.6995], ["O", 0.7293, 0.9894, 0.7521], ["Ga", 0.3409, 0.0532, 0.737], ["O", 0.9767, 0.63, 0.9077], ["Hf", 0.6779, 0.0358, 0.6751], ["O", 0.8384, 0.542, 0.7034], ["O", 0.4947, 0.9894, 0.6483], ["O", 0.1756, 0.9324, 0.9119], ["Ga", 0.1423, 0.4998, 0.6827], ["Ga", 0.6493, 0.2267, 0.7763], ["O", 0.1679, 0.6847, 0.6948], ["Ga", 0.0207, 0.8808, 0.7387], ["Hf", 0.2412, 0.1427, 0.9063], ["Ga", 0.5295, 0.3956, 0.8803], ["O", 0.1612, 0.3356, 0.6493], ["O", 0.3263, 0.2065, 0.75], ["Ga", 0.8522, 0.8524, 0.6746], ["Ga", 0.079, 0.7356, 0.8171], ["O", 0.8037, 0.3766, 0.7549], ["O", 0.5021, 0.5236, 0.648], ["Ga", 0.5214, 0.3393, 0.9441], ["Hf", 0.9962, 0.7777, 0.934], ["Ga", 0.4584, 0.2055, 0.6723], ["Hf", 0.3104, 0.5898, 0.7845], ["O", 0.3376, 0.1907, 0.961], ["Hf", 0.84, 0.991, 0.9359], ["Hf", 0.9258, 0.1456, 0.7267], ["Ga", 0.7165, 0.5966, 0.7249], ["Ga", 0.2661, 0.8914, 0.8771], ["O", 0.3892, 0.0393, 0.6965], ["O", 0.8842, 0.4308, 0.8481], ["O", 0.3024, 0.1416, 0.6454], ["O", 0.2536, 0.0586, 0.8647], ["O", 0.8319, 0.001, 0.6948], ["O", 0.37, 0.2952, 0.6891], ["O", 0.8853, 0.5884, 0.8049], ["O", 0.3528, 0.5806, 0.8314], ["O", 0.613, 0.5024, 0.9145], ["Ga", 0.7988, 0.8797, 0.7714], ["O", 0.998, 0.9751, 0.9627], ["O", 0.8565, 0.6962, 0.6501], ["O", 0.6772, 0.8206, 0.963], ["O", 0.1571, 0.3376, 0.962], ["O", 0.3127, 0.5124, 0.6994], ["O", 0.1155, 0.1944, 0.7078], ["O", 0.137, 0.7181, 0.8561], ["O", 0.347, 0.683, 0.6496], ["O", 0.0059, 0.371, 0.7109], ["O", 0.5176, 0.504, 0.9646], ["O", 0.006, 0.0147, 0.6494], ["Hf", 0.4363, 0.3725, 0.7793], ["O", 0.9914, 0.056, 0.8495], ["Ga", 0.3098, 0.3497, 0.7228], ["Ga", 0.0127, 0.3592, 0.9451], ["O", 0.6286, 0.2999, 0.6513], ["O", 0.8301, 0.807, 0.9182], ["O", 0.5083, 0.5789, 0.7916], ["O", 0.011, 0.5101, 0.652], ["O", 0.5116, 0.0721, 0.7545], ["Ga", 0.8365, 0.3769, 0.7137], ["Ga", 0.0066, 0.5316, 0.8793], ["Ga", 0.0036, 0.6869, 0.6771], ["O", 0.831, 0.7397, 0.7528], ["O", 0.597, 0.3476, 0.7961], ["O", 0.5419, 0.4585, 0.7384], ["O", 0.3535, 0.8127, 0.9052], ["O", 0.9923, 0.8404, 0.6978], ["O", 0.3263, 0.3418, 0.8788], ["Ga", 0.5682, 0.6658, 0.8294], ["O", 0.1856, 0.8843, 0.746], ["O", 0.1449, 0.6422, 0.7898], ["Hf", 0.4913, 0.6524, 0.6778], ["O", 0.1669, 0.8172, 0.9639], ["Ga", 0.5391, 0.9178, 0.7413], ["Ga", 0.5352, 0.8828, 0.887], ["Ga", 0.9825, 0.216, 0.8806], ["O", 0.6644, 0.3313, 0.9637], ["O", 0.4887, 0.988, 0.9626], ["O", 0.9967, 0.3469, 0.7899], ["O", 0.6065, 0.3032, 0.8565]]}, "definitions": "The barrier for holes is the channel's valence edge less the insulator's, and that for electrons is the insulator's conduction edge less the channel's. By our own rule, the glass's valence edge passes over one filled level for every 20 anions, which in oxides usually puts it 0.2 to 0.7 eV under the highest, and with nitrogen can put it further. Its conduction edge passes over up to as many empty levels that are spread over fewer than ten atoms.", "run_times": ["r²SCAN and HSE06 on the channel's crystal (8 atoms): 8 s on 16 vCPUs (Intel Xeon).", "melt, quench and vibrations of the glass with PET-MAD, 6 runs (117 atoms): 2,492 to 3,789 s each on 4 vCPUs (AMD EPYC).", "r²SCAN relaxation of the glass in the DFT code, 6 runs (117 atoms): 137 to 521 s each on 16 vCPUs (AMD EPYC, Intel Xeon).", "levels of the glass in the DFT code, once with HSE06 and twice with dielectric-dependent PBE0, 6 runs (117 atoms): 489 to 868 s each on 16 vCPUs (AMD EPYC).", "melt and quench of the insulator on the channel with PET-MAD, 10 runs (284 atoms): 675 to 10,077 s each on 16 vCPUs (AMD EPYC, Intel Xeon).", "r²SCAN relaxation of the stack in the DFT code, 10 runs (380 atoms): 184 to 358 s each on 16 vCPUs (AMD EPYC, Intel Xeon)."]}